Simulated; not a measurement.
{"material": "amorphous B₀.₈Sc₀.₂O₁.₅ on Ge", "family": "amorphous insulators on silicon, germanium and other cubic channels", "design": {"channel": "Ge", "host": "B", "guest": "Sc", "share": 0.2, "nitrogen": 0}, "what": "one periodic stack of amorphous B₀.₈Sc₀.₂O₁.₅ and Ge(001), with two interfaces", "formula": "Sc12B48Ge88O106", "method": "A stack is periodic, with two abrupt interfaces on Ge(001), and has no native oxide, interlayer, hydrogen or fixed charge. The insulator has just enough extra anions to take the electrons of the faces' cut bonds. The insulator was melted and quenched between the faces by the learned potential PET-MAD, with every mass set to 25 u, under restraints that keep the channel whole, its back bonds free of anions, the anions apart and the film unpolarised. Then r²SCAN relaxed it for up to about eight steps at one k-point, with the channel's inner planes held, and lined up the two sides by the potentials at their atoms. The insulator's edges are medians over 6 cells of the glass alone, which PET-MAD quenched and r²SCAN relaxed. They are from PBE0 with 1/ε∞ of exact exchange, in one snapshot of PET-MAD's zero-point and 300 K vibrations. The channel's edges are HSE06's at r²SCAN's lattice, with the valence edge raised as spin–orbit coupling raises r²SCAN's. The code is our DFT code, but for the channel's lattice and spin–orbit shift and the glass's ε∞, which are VASP's.", "check_against_measurements": {"summary": "This method failed its check, against internal photoemission from one group on 12 channels and photoemission from seven groups on silicon. Between channels, a change in the insulator's conduction edge over the channel's valence edge was 0.68 eV off (root mean square), where 0.5 was allowed and predicting no change gives 0.70. A change of insulator was 0.69 eV off for electrons, against 0.64, and 0.87 for holes, against 0.92. Without silica, both were about twice as far off as predicting no change. Against internal photoemission, the conduction edges of insulators other than silica lay 0.5 eV too low on silicon, on average, and 0.5 eV too high on germanium. Barriers for holes were 0.7 eV too high on average, and Al₂O₃'s and HfO₂'s on silicon 0.9 to 2.3 eV too high. Nine of the alloy channels weren't compared, SiGe among them. The channel's gap, which the barrier for electrons subtracts, is unchecked, as are the density, the permittivity and the bonds.", "properties": {}}, "caveats": ["The potential feels no long-range field, and it sets where the ions near the interface end up, and so the interface's dipole. Melting eight pairs again in r²SCAN moved their mean barriers by up to 0.7 eV, and the standard errors leave that out.", "A stack has a gap if r²SCAN gives it over 0.3 eV at its one k-point. The others are averaged in, and the mean is unsound if they are the majority.", "By our own rule, a cell is partly crystallised if its cations' strongest Bragg peak is over half a perfect crystal's. Glassy ones have 0.15 to 0.4 of it, and some lie between.", "The hybrid's gaps of these glasses can miss those of real films by about 2 eV either way. Silica's is 9.9 eV against a measured 8.9 (Afanas'ev and Stesmans, 2000)."], "this_stack": {"electron_barrier_ev": 5.072, "hole_barrier_ev": 3.093, "r2scan_gap_at_one_k_point_ev": 0.606}, "mean_of_all_stacks": {"electron_barrier_ev": 4.499, "hole_barrier_ev": 3.667, "percent_with_a_gap": 80.0}, "partly_crystallised": false, "strongest_bragg_peak_of_the_cations": 0.164, "mean_atom_of_the_channel_faces": {"bonds_to_insulator_anions": 1.938, "bonds_to_insulator_cations": 0.0, "bonds_along_the_face": 0.0, "share_with_under_four_bonds": 0.062}, "largest_force_left_ev_angstrom": 0.052, "quench_ps": 14.7, "structure_from_learned_potential": {"lattice_angstrom": [[11.361, 0.0, 0.0], [0.0, 11.361, 0.0], [0.0, 0.0, 32.632]], "sites_fractional": [["Ge", 0.004, 0.9847, 0.4262], ["Ge", 0.2462, 0.248, 0.4377], ["Ge", 0.0104, 0.5038, 0.4357], ["Ge", 0.2926, 0.8003, 0.4571], ["Ge", 0.5042, 0.0, 0.4281], ["Ge", 0.7129, 0.2056, 0.4418], ["Ge", 0.5242, 0.5236, 0.4339], ["Ge", 0.7361, 0.7301, 0.4372], ["Ge", 0.1219, 0.3686, 0.3914], ["Ge", 0.3665, 0.1224, 0.3905], ["Ge", 0.1466, 0.8579, 0.3927], ["Ge", 0.3651, 0.6397, 0.3987], ["Ge", 0.6274, 0.3681, 0.3948], ["Ge", 0.8691, 0.1231, 0.3931], ["Ge", 0.6299, 0.8664, 0.3901], ["Ge", 0.8788, 0.6259, 0.3928], ["Ge", 0.9944, 0.2478, 0.3489], ["Ge", 0.2466, 0.9965, 0.3476], ["Ge", 0.0041, 0.7504, 0.3492], ["Ge", 0.2522, 0.5027, 0.3514], ["Ge", 0.498, 0.2508, 0.3496], ["Ge", 0.7502, 0.9985, 0.3484], ["Ge", 0.4957, 0.7449, 0.3494], ["Ge", 0.7529, 0.4962, 0.3502], ["Ge", 0.125, 0.125, 0.3046], ["Ge", 0.375, 0.375, 0.3046], ["Ge", 0.125, 0.625, 0.3046], ["Ge", 0.375, 0.875, 0.3046], ["Ge", 0.625, 0.125, 0.3046], ["Ge", 0.875, 0.375, 0.3046], ["Ge", 0.625, 0.625, 0.3046], ["Ge", 0.875, 0.875, 0.3046], ["Ge", 0.0, 0.0, 0.2611], ["Ge", 0.25, 0.25, 0.2611], ["Ge", 0.0, 0.5, 0.2611], ["Ge", 0.25, 0.75, 0.2611], ["Ge", 0.5, 0.0, 0.2611], ["Ge", 0.75, 0.25, 0.2611], ["Ge", 0.5, 0.5, 0.2611], ["Ge", 0.75, 0.75, 0.2611], ["Ge", 0.125, 0.375, 0.2176], ["Ge", 0.375, 0.125, 0.2176], ["Ge", 0.125, 0.875, 0.2176], ["Ge", 0.375, 0.625, 0.2176], ["Ge", 0.625, 0.375, 0.2176], ["Ge", 0.875, 0.125, 0.2176], ["Ge", 0.625, 0.875, 0.2176], ["Ge", 0.875, 0.625, 0.2176], ["Ge", 0.0, 0.25, 0.1741], ["Ge", 0.25, 0.0, 0.1741], ["Ge", 0.0, 0.75, 0.1741], ["Ge", 0.25, 0.5, 0.1741], ["Ge", 0.5, 0.25, 0.1741], ["Ge", 0.75, 0.0, 0.1741], ["Ge", 0.5, 0.75, 0.1741], ["Ge", 0.75, 0.5, 0.1741], ["Ge", 0.125, 0.125, 0.1306], ["Ge", 0.375, 0.375, 0.1306], ["Ge", 0.125, 0.625, 0.1306], ["Ge", 0.375, 0.875, 0.1306], ["Ge", 0.625, 0.125, 0.1306], ["Ge", 0.875, 0.375, 0.1306], ["Ge", 0.625, 0.625, 0.1306], ["Ge", 0.875, 0.875, 0.1306], ["Ge", 0.0063, 0.9939, 0.0876], ["Ge", 0.253, 0.2501, 0.0846], ["Ge", 0.0043, 0.4949, 0.0857], ["Ge", 0.2576, 0.7411, 0.0859], ["Ge", 0.5043, 0.9951, 0.089], ["Ge", 0.7546, 0.252, 0.0887], ["Ge", 0.5007, 0.4961, 0.0856], ["Ge", 0.7557, 0.7471, 0.0877], ["Ge", 0.1308, 0.3763, 0.0391], ["Ge", 0.3874, 0.1198, 0.0447], ["Ge", 0.131, 0.8663, 0.0438], ["Ge", 0.3792, 0.6137, 0.039], ["Ge", 0.6354, 0.3769, 0.0444], ["Ge", 0.8848, 0.1281, 0.0493], ["Ge", 0.6312, 0.8715, 0.047], ["Ge", 0.8811, 0.6263, 0.0442], ["Ge", 0.0191, 0.2242, 0.0024], ["Ge", 0.2884, 0.9636, 0.0058], ["Ge", 0.0259, 0.7246, 0.0001], ["Ge", 0.2354, 0.5137, 0.9912], ["Ge", 0.5486, 0.2148, 0.0067], ["Ge", 0.7499, 0.0138, 0.0099], ["Ge", 0.5036, 0.7575, 0.0017], ["Ge", 0.7554, 0.5079, 0.0001], ["O", 0.772, 0.2392, 0.4895], ["B", 0.3277, 0.6547, 0.7898], ["O", 0.3807, 0.3356, 0.7765], ["O", 0.5512, 0.3545, 0.8685], ["B", 0.4369, 0.8697, 0.8911], ["O", 0.6631, 0.2822, 0.7549], ["B", 0.1518, 0.69, 0.738], ["O", 0.8682, 0.8944, 0.9063], ["O", 0.1382, 0.574, 0.458], ["Sc", 0.1337, 0.9548, 0.694], ["O", 0.445, 0.8942, 0.6331], ["O", 0.8363, 0.7799, 0.6213], ["B", 0.9019, 0.6221, 0.7472], ["Sc", 0.8186, 0.3755, 0.7155], ["O", 0.9728, 0.656, 0.781], ["O", 0.6459, 0.8951, 0.7863], ["O", 0.4847, 0.787, 0.8661], ["O", 0.3621, 0.3458, 0.4513], ["B", 0.3948, 0.2409, 0.9427], ["B", 0.8976, 0.5775, 0.5719], ["O", 0.0991, 0.4581, 0.6639], ["B", 0.4951, 0.6019, 0.7041], ["B", 0.8914, 0.8799, 0.9453], ["B", 0.349, 0.8287, 0.6427], ["B", 0.2352, 0.7442, 0.5891], ["B", 0.8453, 0.8528, 0.6567], ["B", 0.8206, 0.4603, 0.891], ["B", 0.5689, 0.4105, 0.6851], ["O", 0.3041, 0.1409, 0.7858], ["O", 0.412, 0.9086, 0.4592], ["O", 0.5977, 0.6413, 0.8084], ["Sc", 0.9022, 0.7191, 0.8903], ["B", 0.6667, 0.3688, 0.8508], ["Sc", 0.1867, 0.8363, 0.8266], ["O", 0.0668, 0.2726, 0.6331], ["O", 0.1511, 0.1595, 0.9151], ["B", 0.2956, 0.0213, 0.7781], ["B", 0.1756, 0.533, 0.4957], ["O", 0.8634, 0.4052, 0.9838], ["O", 0.2398, 0.6694, 0.5561], ["B", 0.9514, 0.7098, 0.8167], ["O", 0.4913, 0.5069, 0.6771], ["O", 0.9463, 0.0132, 0.5757], ["O", 0.1077, 0.233, 0.702], ["O", 0.6899, 0.2216, 0.6357], ["O", 0.3196, 0.94, 0.8076], ["O", 0.0396, 0.1122, 0.8572], ["O", 0.5166, 0.9342, 0.7007], ["B", 0.7569, 0.6858, 0.6154], ["O", 0.8892, 0.8953, 0.4462], ["B", 0.0168, 0.1885, 0.7243], ["O", 0.8473, 0.9612, 0.7479], ["B", 0.8882, 0.8391, 0.4848], ["O", 0.9256, 0.0893, 0.7984], ["B", 0.9899, 0.7462, 0.6936], ["O", 0.2778, 0.8539, 0.6749], ["O", 0.4426, 0.5904, 0.8836], ["O", 0.0323, 0.6562, 0.6656], ["O", 0.7535, 0.9048, 0.6735], ["O", 0.6421, 0.6931, 0.6234], ["O", 0.6962, 0.5767, 0.9565], ["O", 0.1018, 0.4799, 0.5229], ["O", 0.5796, 0.1512, 0.8791], ["Sc", 0.6678, 0.7686, 0.8388], ["O", 0.6847, 0.4269, 0.678], ["O", 0.2262, 0.7194, 0.7708], ["B", 0.3238, 0.5932, 0.5424], ["O", 0.0389, 0.7296, 0.8457], ["O", 0.5196, 0.3135, 0.7004], ["Sc", 0.4959, 0.6055, 0.6207], ["B", 0.6814, 0.2231, 0.7908], ["O", 0.0237, 0.0666, 0.7341], ["B", 0.5718, 0.2271, 0.7264], ["O", 0.3927, 0.8599, 0.9891], ["O", 0.5113, 0.451, 0.4829], ["O", 0.8519, 0.9361, 0.9796], ["O", 0.1687, 0.968, 0.8859], ["O", 0.5783, 0.4547, 0.605], ["B", 0.0922, 0.5657, 0.6821], ["O", 0.0241, 0.1498, 0.5259], ["O", 0.6008, 0.1004, 0.4548], ["O", 0.8966, 0.5474, 0.897], ["O", 0.1307, 0.6266, 0.979], ["O", 0.0904, 0.0564, 0.4633], ["B", 0.6573, 0.6765, 0.9355], ["O", 0.631, 0.6238, 0.4521], ["O", 0.1525, 0.8244, 0.5939], ["Sc", 0.5428, 0.4179, 0.5478], ["B", 0.77, 0.2516, 0.5321], ["O", 0.1369, 0.0798, 0.6539], ["B", 0.3322, 0.4261, 0.7988], ["O", 0.9004, 0.3858, 0.656], ["O", 0.9518, 0.2431, 0.9539], ["O", 0.2542, 0.0019, 0.9507], ["O", 0.088, 0.7826, 0.7223], ["O", 0.4331, 0.719, 0.7727], ["O", 0.4808, 0.1684, 0.7495], ["O", 0.2672, 0.979, 0.7393], ["B", 0.5359, 0.648, 0.7738], ["Sc", 0.6915, 0.9704, 0.7246], ["O", 0.9322, 0.4568, 0.4802], ["O", 0.7309, 0.4628, 0.8621], ["O", 0.4275, 0.5681, 0.561], ["O", 0.1519, 0.5826, 0.7196], ["O", 0.3381, 0.5352, 0.7807], ["O", 0.2855, 0.4623, 0.9447], ["Sc", 0.3848, 0.8416, 0.7266], ["O", 0.1267, 0.118, 0.9883], ["B", 0.5094, 0.9634, 0.6593], ["B", 0.5128, 0.248, 0.8822], ["B", 0.1086, 0.1924, 0.6609], ["O", 0.8601, 0.5125, 0.7463], ["O", 0.3196, 0.6887, 0.8342], ["B", 0.0928, 0.1429, 0.493], ["O", 0.6518, 0.1135, 0.9845], ["O", 0.5677, 0.7436, 0.9524], ["O", 0.8027, 0.5788, 0.6], ["O", 0.8394, 0.7393, 0.8306], ["B", 0.9372, 0.1089, 0.5531], ["O", 0.3307, 0.7318, 0.6167], ["O", 0.9609, 0.6689, 0.5624], ["Sc", 0.9873, 0.8405, 0.5739], ["O", 0.7071, 0.71, 0.8996], ["O", 0.9112, 0.4674, 0.5528], ["B", 0.2498, 0.9387, 0.9147], ["O", 0.9623, 0.8574, 0.6719], ["O", 0.3239, 0.8486, 0.9048], ["O", 0.3992, 0.2499, 0.8996], ["O", 0.5633, 0.5888, 0.7387], ["O", 0.8235, 0.3557, 0.9132], ["B", 0.2008, 0.1326, 0.9529], ["O", 0.5631, 0.0572, 0.6416], ["O", 0.2933, 0.5428, 0.5051], ["O", 0.2917, 0.4119, 0.8377], ["O", 0.8401, 0.1842, 0.5562], ["O", 0.6996, 0.3324, 0.5512], ["O", 0.9668, 0.7793, 0.9528], ["B", 0.3871, 0.2167, 0.7699], ["O", 0.1765, 0.2297, 0.4857], ["B", 0.9823, 0.468, 0.5187], ["O", 0.423, 0.3092, 0.5234], ["B", 0.9273, 0.0354, 0.7602], ["B", 0.02, 0.3746, 0.6508], ["O", 0.3017, 0.2035, 0.9639], ["O", 0.44, 0.6978, 0.691], ["O", 0.6731, 0.1007, 0.7906], ["B", 0.4236, 0.3618, 0.4871], ["O", 0.6446, 0.1393, 0.7021], ["O", 0.9671, 0.8578, 0.5131], ["B", 0.8789, 0.3368, 0.9491], ["B", 0.571, 0.0325, 0.8776], ["B", 0.415, 0.6807, 0.8606], ["O", 0.6428, 0.972, 0.8512], ["O", 0.074, 0.9518, 0.8104], ["Sc", 0.36, 0.4417, 0.8896], ["B", 0.634, 0.1427, 0.6581], ["O", 0.4885, 0.9751, 0.9005], ["O", 0.707, 0.284, 0.8256], ["O", 0.9188, 0.2454, 0.7341], ["Sc", 0.7405, 0.3774, 0.6171], ["O", 0.7923, 0.7616, 0.4866], ["B", 0.1165, 0.0834, 0.886], ["B", 0.0144, 0.0485, 0.8222], ["O", 0.8904, 0.7015, 0.7161], ["O", 0.4957, 0.2789, 0.9607], ["B", 0.6554, 0.9938, 0.8085]]}, "structure_after_r2scan": {"lattice_angstrom": [[11.361, 0.0, 0.0], [0.0, 11.361, 0.0], [0.0, 0.0, 32.632]], "sites_fractional": [["Ge", 0.0066, 0.9837, 0.429], ["Ge", 0.2433, 0.2528, 0.4362], ["Ge", 0.0031, 0.5082, 0.4357], ["Ge", 0.2968, 0.8104, 0.4607], ["Ge", 0.504, 0.0057, 0.4274], ["Ge", 0.7105, 0.2119, 0.4423], ["Ge", 0.5173, 0.5263, 0.4322], ["Ge", 0.7294, 0.7344, 0.4346], ["Ge", 0.1173, 0.3727, 0.3918], ["Ge", 0.3635, 0.1249, 0.3905], ["Ge", 0.148, 0.8574, 0.3921], ["Ge", 0.3579, 0.6438, 0.3961], ["Ge", 0.6239, 0.3697, 0.3929], ["Ge", 0.8709, 0.1245, 0.3938], ["Ge", 0.6267, 0.8716, 0.3889], ["Ge", 0.8746, 0.6285, 0.3925], ["Ge", 0.9947, 0.2482, 0.3489], ["Ge", 0.2467, 0.996, 0.3474], ["Ge", 0.0036, 0.7513, 0.3493], ["Ge", 0.25, 0.5027, 0.3508], ["Ge", 0.496, 0.2497, 0.3491], ["Ge", 0.7516, 0.0002, 0.3484], ["Ge", 0.4947, 0.746, 0.3488], ["Ge", 0.7518, 0.4972, 0.3498], ["Ge", 0.125, 0.125, 0.3046], ["Ge", 0.375, 0.375, 0.3046], ["Ge", 0.125, 0.625, 0.3046], ["Ge", 0.375, 0.875, 0.3046], ["Ge", 0.625, 0.125, 0.3046], ["Ge", 0.875, 0.375, 0.3046], ["Ge", 0.625, 0.625, 0.3046], ["Ge", 0.875, 0.875, 0.3046], ["Ge", 0.0, 0.0, 0.2611], ["Ge", 0.25, 0.25, 0.2611], ["Ge", 0.0, 0.5, 0.2611], ["Ge", 0.25, 0.75, 0.2611], ["Ge", 0.5, 0.0, 0.2611], ["Ge", 0.75, 0.25, 0.2611], ["Ge", 0.5, 0.5, 0.2611], ["Ge", 0.75, 0.75, 0.2611], ["Ge", 0.125, 0.375, 0.2176], ["Ge", 0.375, 0.125, 0.2176], ["Ge", 0.125, 0.875, 0.2176], ["Ge", 0.375, 0.625, 0.2176], ["Ge", 0.625, 0.375, 0.2176], ["Ge", 0.875, 0.125, 0.2176], ["Ge", 0.625, 0.875, 0.2176], ["Ge", 0.875, 0.625, 0.2176], ["Ge", 0.0, 0.25, 0.1741], ["Ge", 0.25, 0.0, 0.1741], ["Ge", 0.0, 0.75, 0.1741], ["Ge", 0.25, 0.5, 0.1741], ["Ge", 0.5, 0.25, 0.1741], ["Ge", 0.75, 0.0, 0.1741], ["Ge", 0.5, 0.75, 0.1741], ["Ge", 0.75, 0.5, 0.1741], ["Ge", 0.125, 0.125, 0.1306], ["Ge", 0.375, 0.375, 0.1306], ["Ge", 0.125, 0.625, 0.1306], ["Ge", 0.375, 0.875, 0.1306], ["Ge", 0.625, 0.125, 0.1306], ["Ge", 0.875, 0.375, 0.1306], ["Ge", 0.625, 0.625, 0.1306], ["Ge", 0.875, 0.875, 0.1306], ["Ge", 0.0016, 0.9981, 0.0877], ["Ge", 0.2484, 0.254, 0.0844], ["Ge", 0.9998, 0.4988, 0.0856], ["Ge", 0.2522, 0.7458, 0.0855], ["Ge", 0.4993, 0.9992, 0.0886], ["Ge", 0.748, 0.2582, 0.0886], ["Ge", 0.497, 0.4992, 0.0854], ["Ge", 0.7504, 0.7524, 0.088], ["Ge", 0.1228, 0.3795, 0.0383], ["Ge", 0.3805, 0.124, 0.0436], ["Ge", 0.1224, 0.8709, 0.0428], ["Ge", 0.3722, 0.6176, 0.0388], ["Ge", 0.6283, 0.3809, 0.0418], ["Ge", 0.8755, 0.1314, 0.0498], ["Ge", 0.624, 0.8748, 0.0458], ["Ge", 0.8747, 0.632, 0.0443], ["Ge", 0.004, 0.2312, 0.0025], ["Ge", 0.2783, 0.97, 0.0055], ["Ge", 0.0181, 0.7285, 0.9992], ["Ge", 0.2277, 0.5184, 0.9914], ["Ge", 0.5393, 0.2173, 0.0041], ["Ge", 0.7419, 0.0182, 0.0097], ["Ge", 0.4905, 0.7647, 0.0012], ["Ge", 0.748, 0.5192, 0.999], ["O", 0.7642, 0.2507, 0.4897], ["B", 0.2975, 0.676, 0.7857], ["O", 0.353, 0.3576, 0.7707], ["O", 0.5236, 0.3696, 0.8665], ["B", 0.4133, 0.8836, 0.8888], ["O", 0.6394, 0.3037, 0.7513], ["B", 0.1226, 0.7188, 0.735], ["O", 0.8487, 0.8996, 0.9083], ["O", 0.1293, 0.5852, 0.4558], ["Sc", 0.113, 0.9863, 0.6935], ["O", 0.415, 0.9298, 0.6272], ["O", 0.82, 0.8125, 0.6162], ["B", 0.8726, 0.659, 0.7423], ["Sc", 0.7986, 0.4066, 0.7149], ["O", 0.9435, 0.6958, 0.7756], ["O", 0.6236, 0.9155, 0.7803], ["O", 0.4604, 0.8029, 0.863], ["O", 0.3585, 0.3511, 0.4496], ["B", 0.3761, 0.2494, 0.9412], ["B", 0.8904, 0.6051, 0.5702], ["O", 0.0791, 0.4954, 0.6569], ["B", 0.479, 0.6294, 0.6989], ["B", 0.8805, 0.8824, 0.9464], ["B", 0.324, 0.8578, 0.6373], ["B", 0.2257, 0.7735, 0.5815], ["B", 0.8247, 0.8865, 0.6518], ["B", 0.8002, 0.4693, 0.8909], ["B", 0.5497, 0.4358, 0.6815], ["O", 0.2854, 0.1616, 0.783], ["O", 0.4141, 0.9152, 0.4594], ["O", 0.5629, 0.6647, 0.8052], ["Sc", 0.8784, 0.728, 0.8884], ["B", 0.6401, 0.3845, 0.8496], ["Sc", 0.1589, 0.8533, 0.8242], ["O", 0.0517, 0.3037, 0.6304], ["O", 0.1308, 0.1665, 0.9155], ["B", 0.2733, 0.0415, 0.7774], ["B", 0.1686, 0.5478, 0.4937], ["O", 0.8606, 0.4247, 0.9809], ["O", 0.2375, 0.7016, 0.5478], ["B", 0.9235, 0.7328, 0.8139], ["O", 0.4748, 0.5332, 0.6726], ["O", 0.9425, 0.0438, 0.5782], ["O", 0.0834, 0.2737, 0.6997], ["O", 0.6712, 0.2495, 0.631], ["O", 0.2882, 0.9646, 0.8089], ["O", 0.0126, 0.1217, 0.8588], ["O", 0.4922, 0.9647, 0.6942], ["B", 0.743, 0.7158, 0.6108], ["O", 0.8956, 0.8823, 0.4435], ["B", 0.9989, 0.2265, 0.7243], ["O", 0.8244, 0.0103, 0.7414], ["B", 0.8672, 0.8512, 0.4846], ["O", 0.9039, 0.1146, 0.7981], ["B", 0.9678, 0.7805, 0.6887], ["O", 0.254, 0.8786, 0.6704], ["O", 0.4154, 0.607, 0.8801], ["O", 0.0132, 0.6935, 0.66], ["O", 0.7303, 0.9358, 0.6675], ["O", 0.6278, 0.7232, 0.6178], ["O", 0.6859, 0.5915, 0.9563], ["O", 0.0969, 0.4981, 0.5222], ["O", 0.5514, 0.1654, 0.8731], ["Sc", 0.6403, 0.7855, 0.8367], ["O", 0.6663, 0.4512, 0.6757], ["O", 0.1933, 0.7408, 0.7691], ["B", 0.3176, 0.6164, 0.5378], ["O", 0.0112, 0.7444, 0.8431], ["O", 0.498, 0.3397, 0.6964], ["Sc", 0.4821, 0.6353, 0.617], ["B", 0.6543, 0.2441, 0.7873], ["O", 0.009, 0.1048, 0.7341], ["B", 0.549, 0.2516, 0.7219], ["O", 0.3795, 0.866, 0.9876], ["O", 0.5043, 0.4592, 0.4816], ["O", 0.8501, 0.9392, 0.9818], ["O", 0.1407, 0.9743, 0.887], ["O", 0.568, 0.4832, 0.6026], ["B", 0.0696, 0.6006, 0.6765], ["O", 0.0104, 0.1677, 0.5228], ["O", 0.6003, 0.1051, 0.4538], ["O", 0.8766, 0.5565, 0.8957], ["O", 0.1231, 0.6307, 0.9787], ["O", 0.0904, 0.0464, 0.4684], ["B", 0.6396, 0.6867, 0.9341], ["O", 0.6201, 0.6312, 0.4479], ["O", 0.1444, 0.8553, 0.585], ["Sc", 0.5287, 0.4349, 0.5474], ["B", 0.7622, 0.2743, 0.532], ["O", 0.1229, 0.1136, 0.6547], ["B", 0.3074, 0.4473, 0.7942], ["O", 0.8839, 0.4122, 0.6556], ["O", 0.9327, 0.2499, 0.9545], ["O", 0.2374, 0.0099, 0.9504], ["O", 0.0635, 0.8138, 0.7188], ["O", 0.4015, 0.7412, 0.7669], ["O", 0.4574, 0.1917, 0.7444], ["O", 0.2484, 0.9961, 0.7385], ["B", 0.5055, 0.6724, 0.7696], ["Sc", 0.6684, 0.9975, 0.7192], ["O", 0.9258, 0.4674, 0.4811], ["O", 0.7057, 0.4736, 0.864], ["O", 0.4186, 0.5909, 0.5575], ["O", 0.1224, 0.6128, 0.7154], ["O", 0.3079, 0.5568, 0.7761], ["O", 0.2791, 0.4678, 0.9449], ["Sc", 0.3661, 0.8658, 0.7198], ["O", 0.1105, 0.1246, 0.9885], ["B", 0.4838, 0.9958, 0.6532], ["B", 0.4856, 0.2616, 0.8793], ["B", 0.0905, 0.2263, 0.6596], ["O", 0.8256, 0.5515, 0.7433], ["O", 0.2956, 0.7083, 0.8302], ["B", 0.0868, 0.1466, 0.4929], ["O", 0.6441, 0.1159, 0.9831], ["O", 0.5481, 0.7504, 0.951], ["O", 0.7921, 0.6091, 0.5968], ["O", 0.8116, 0.7557, 0.8291], ["B", 0.9301, 0.1349, 0.5537], ["O", 0.3132, 0.7581, 0.6119], ["O", 0.9546, 0.6952, 0.5596], ["Sc", 0.9716, 0.8687, 0.5741], ["O", 0.6846, 0.7199, 0.8974], ["O", 0.9068, 0.4921, 0.5533], ["B", 0.2271, 0.9472, 0.9144], ["O", 0.9412, 0.8929, 0.6674], ["O", 0.3023, 0.8596, 0.9034], ["O", 0.3749, 0.2628, 0.8983], ["O", 0.5403, 0.6163, 0.7349], ["O", 0.8075, 0.3638, 0.9126], ["B", 0.1835, 0.1402, 0.9531], ["O", 0.5399, 0.0884, 0.6355], ["O", 0.2868, 0.5579, 0.5019], ["O", 0.2739, 0.4312, 0.8338], ["O", 0.836, 0.2148, 0.5572], ["O", 0.6897, 0.3575, 0.5484], ["O", 0.956, 0.7811, 0.9519], ["B", 0.3639, 0.2387, 0.7653], ["O", 0.1699, 0.2317, 0.4832], ["B", 0.9769, 0.4855, 0.5192], ["O", 0.4085, 0.3243, 0.5231], ["B", 0.9071, 0.0739, 0.7581], ["B", 0.0031, 0.4052, 0.6479], ["O", 0.2842, 0.2123, 0.9633], ["O", 0.4313, 0.7271, 0.6835], ["O", 0.644, 0.1222, 0.7878], ["B", 0.415, 0.3715, 0.4863], ["O", 0.6221, 0.166, 0.6968], ["O", 0.9244, 0.894, 0.5156], ["B", 0.8664, 0.3478, 0.9481], ["B", 0.5438, 0.0466, 0.873], ["B", 0.39, 0.6973, 0.8566], ["O", 0.6143, 0.9855, 0.8463], ["O", 0.0431, 0.9673, 0.8093], ["Sc", 0.3384, 0.4563, 0.8866], ["B", 0.6128, 0.1711, 0.653], ["O", 0.4647, 0.9897, 0.8975], ["O", 0.6785, 0.3067, 0.8218], ["O", 0.9027, 0.283, 0.7366], ["Sc", 0.7283, 0.4053, 0.6158], ["O", 0.7724, 0.7736, 0.4847], ["B", 0.0908, 0.0907, 0.8871], ["B", 0.9875, 0.065, 0.8222], ["O", 0.8663, 0.7338, 0.7096], ["O", 0.4832, 0.2761, 0.9576], ["B", 0.6294, 0.0123, 0.8036]]}, "definitions": "The barrier for holes is the channel's valence edge less the insulator's, and that for electrons is the insulator's conduction edge less the channel's. By our own rule, the glass's valence edge passes over one filled level for every 20 anions, which in oxides usually puts it 0.2 to 0.7 eV under the highest, and with nitrogen can put it further. Its conduction edge passes over up to as many empty levels that are spread over fewer than ten atoms.", "run_times": ["r²SCAN and HSE06 on the channel's crystal in our DFT code (8 atoms): 44 s on 16 vCPUs (Intel Xeon).", "melt, quench and vibrations of the glass with PET-MAD, 6 runs (125 atoms): 2,431 to 2,560 s each on 4 vCPUs (AMD EPYC).", "r²SCAN relaxation of the glass in our DFT code, 6 runs (125 atoms): 290 to 943 s each on 16 vCPUs (AMD EPYC).", "levels of the glass in our DFT code, once with HSE06 and twice with dielectric-dependent PBE0, 6 runs (125 atoms): 259 to 428 s each on 16 vCPUs (AMD EPYC, Intel Xeon).", "melt and quench of the insulator on the channel with PET-MAD, 10 runs (254 atoms): 659 to 2,481 s each on 16 vCPUs (AMD EPYC, Intel Xeon).", "r²SCAN relaxation of the stack in our DFT code, 10 runs (254 atoms): 330 to 753 s each on 16 vCPUs (AMD EPYC, Intel Xeon)."]}